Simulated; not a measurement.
{"property": "binding of a point defect to a dislocation", "host": "ZnSe", "host_structure": "zinc-blende", "dislocation": "30° Shockley partial", "burgers_vector": "1/6⟨112⟩, 2.31 Å long", "line": "⟨110⟩", "glide_plane": "{111}", "core": "Zn core", "form": "glide set, unreconstructed", "defect": "Ag in place of Zn", "series": ["Substitutes for Zn, and its vacancy, at the 30° Shockley partial (Zn core) in ZnSe, by defect", "Ag in place of Zn at the dislocations of ZnSe, by dislocation"], "definition": "The defect's energy in the perfect crystal less that at its best place found at the core, each over the same cell without it, so that a positive value means attraction. The defect is defined by the atoms added and removed, and may take any shape. The main value has the Fermi level at the middle of each method's own gap, and on each side the charge that HSE06 makes stable there, among those found. The cores' own bands keep their filling.", "cell": "A periodic cell of 576 atoms, 16.0 Å long along the line, has two straight dislocations of opposite sign, joined by a ribbon of intrinsic stacking fault. Each lies 19 Å from the nearest other, and the cell was strained to cancel its mean stress, except along the line. The two cores are chemically unlike, and can carry opposite charges, which shifts each one's electrostatic potential. One dislocation takes the defect.", "method": "Plane-wave PAW DFT in our DFT code, at 0 K, with no vibrations or spin–orbit coupling. Every run has a cutoff of 330 eV (the middle of its fade, and below the program's default for many elements), with our DFT code's larger frozen core for Se, and Gaussian smearing of 0.01 eV. r²SCAN relaxed the structures, at its own lattice. The values in HSE06 and a dielectric-dependent r²SCAN hybrid (15.6% exact exchange, which is 1/ε∞ in r²SCAN) are single points on those. Each supercell's energy follows our DFT code's search for lower electronic states, magnetic ones included. The reference is a perfect supercell of 576 atoms with the same length along the line. Forces are under 0.02 eV/Å, at the k-point (¼, ¼, ¼). Charged cells have Kumagai and Oba's correction, with r²SCAN's static permittivity (a mean of 9.5), and the two cells are aligned by the potential at the atoms farthest from the cores. A charge counts only where our own test finds its carriers bound to the defect, and not spread through the cell or along a core. A carrier that only a hybrid's own relaxation would trap is missed.", "search": "At the core the learned potential PET-MAD made 56 relaxations, from unlike sites and from random leaps. At each charge of the main search another learned potential relaxed 36 starts. DFT relaxed 10 structures: the lowest of those and some sites picked for their strain or bonding, and at other charges its own lowest. The perfect crystal was searched likewise, with 8 in DFT.", "known_errors": "This kind of calculation missed its small check against measurements. In Si, r²SCAN binds neutral O 44% and neutral B 90% more strongly than measured, and neutral Au 53% more weakly, though measurements average over sites. A weaker check of sites, mostly against images of nitride alloys, passed with 9 of 10: in eight cases in GaN, AlN and diamond (four from one experiment) r²SCAN puts the solute on the observed side of the core, as its size alone would, and in GaN it picks the dislocation that gathers more Al, but not the one that gathers more Mg. Binding energies in other hosts, and the charge levels, are unchecked. In 15 repeats, a cell with 1.8 times the atoms changed r²SCAN's binding by 0.025 eV (3%) on average, and by up to 0.08 eV (20%) for a charged dopant in GaAs. In 5, a longer line changed it by 0.016 eV (1%) on average. In 29 random cases, two searches from different seeds, one twice as wide and neither with exchanges of atoms, gave main values within 0.05 eV in 25. For a vacancy and an interstitial in SiC they differed by 0.6 and 0.7 eV (19 and 66%). In 6 cases the energy at some charge differed by over 0.1 eV, so the other charges and the levels are less sure. On 67 bindings in 14 semiconductors, r²SCAN in VASP differed by 0.024 eV (2%) on average, and at most by 0.18 eV (43%), for Cu in InP. That leaves out five in which VASP ended in another spin state, and those in which it gave no value. In 58 tests of r²SCAN, PBEsol and RPBE on small cells, these settings gave forces within 0.5% of those at 600 eV with the default cores.", "doubts": ["A charged defect's binding here includes the electrostatic potential of a charged line, which depends on the distance to the other core, and in a real crystal on its screening."], "charge": {"at_the_core": -1, "in_the_perfect_crystal": -1}, "binding_energy_eV": {"r²SCAN": 0.89, "HSE06": 0.94, "dielectric-dependent r²SCAN hybrid": 0.94}, "agreement": "All find attraction. They span 0.05 eV, or 5% of their mean size.", "by_charge": {"+3": {"r²SCAN at the core": "not calculated", "r²SCAN in the perfect crystal": "leaves holes in a band"}, "+2": {"r²SCAN at the core": "not calculated", "r²SCAN in the perfect crystal": "leaves holes in a band"}, "+1": {"r²SCAN at the core": "leaves holes in a band", "r²SCAN in the perfect crystal": "4 Se at 2.57–2.59 Å, 1.8 μB"}, "0": {"r²SCAN at the core": "leaves holes in a band", "r²SCAN in the perfect crystal": "4 Se at 2.58–2.59 Å, 1.0 μB"}, "−1": {"r²SCAN at the core": "3 Se at 2.51–2.54 Å, 0.0 μB", "r²SCAN in the perfect crystal": "4 Se at 2.59–2.60 Å, 0.0 μB", "binding_eV": {"r²SCAN": 0.89, "HSE06": 0.94}}}, "charge_levels": {"about": "Transitions between the charges that count, in eV above the perfect crystal's valence edge, so with no shallow, hydrogen-like ones. HSE06 has only the charges that r²SCAN makes stable, or nearly so, in or near its gap, at the core or in the crystal. The core's are given only within the window in which the clean core stays neutral, as judged by the clean array's bands and by opening or forming a bond to trap two carriers, with like trials of one.", "r²SCAN": {"crystal's_gap": 1.88, "in_the_perfect_crystal": {"0/−1": 0.27}, "window": [0.57, 1.56], "at_the_core": "none found", "binding_eV_with_the_Fermi_level_at_the_window's_ends": [0.89, 0.89]}, "HSE06": {"crystal's_gap": 2.42, "in_the_perfect_crystal": {"0/−1": 0.37}, "window": [0.62, 2.0], "at_the_core": "none found", "binding_eV_with_the_Fermi_level_at_the_window's_ends": [0.94, 0.94]}}, "by_place": {"about": "r²SCAN's binding at each unlike place that it relaxed, with the charge −1 there and in the perfect crystal.", "columns": ["x from the core's middle (Å)", "y", "the clean site's volume (% over the crystal's)", "nearest atoms", "binding (eV)"], "rows": [[0.0, 0.1, 14.5, "3 Se at 2.51–2.54 Å", 0.89], [2.9, -0.1, -1.0, "4 Se + 1 Zn at 2.62–3.00 Å", 0.7], [-2.9, -0.1, -1.0, "4 Se + 1 Zn at 2.60–3.00 Å", 0.67], [-1.1, 3.2, -2.3, "4 Se at 2.57–2.61 Å", 0.34], [-9.9, -9.9, 0.0, "4 Se at 2.59 Å", 0.01, "between the dislocations"]]}, "structures_in_r²SCAN": {"about": "Of the main states. Atoms are given in Å from the guest, with z along the line, and at the core y normal to {111}. The crystal's nearest neighbours are 2.45 Å apart. A Löwdin charge depends on its basis, and suits only a comparison of the two places.", "clean_core": {"period_ang": 4.01, "in_8.01_ang_of_line": {"rings_of_3_4_5_or_7_atoms": {}, "atoms_without_their_four_usual_neighbours": {"Zn bonded to 3 Se": 2}}, "shortest_and_longest_bonds_ang": {"Zn–Se": [2.36, 2.52]}, "least_and_greatest_bond_angle_deg": [94, 125]}, "at_the_core": {"ang_from_the_core's_middle": 0.1, "side": "level with its middle", "clean_site's_Voronoi_volume_percent_over_the_crystal's": 14.5, "clean_site's_neighbours": {"Se": 3}, "electron's_potential_energy_at_the_clean_site_over_the_far_atoms'_eV": -0.92, "nearest_atoms": "3 Se at 2.51–2.54 Å", "ang_off_its_site": 0.08, "host_atoms_that_moved_over_0.3_bonds": 0, "Lowdin_charge_e": 0.51, "moment_added_to_the_cell_muB": 0.0, "charge_correction_eV": 0.08, "atoms": ["Ag 0.00 0.00 0.00", "Se 2.17 -1.10 -0.60", "Se -2.19 -1.07 0.59", "Se -0.02 2.54 0.06", "Zn 3.22 -0.17 1.42", "Zn -3.26 -0.16 -1.43", "Zn -0.01 0.07 -3.91", "Zn -0.04 0.07 3.92", "Zn 2.28 3.22 -0.19", "Zn -1.21 3.25 -1.89", "Zn -1.85 -3.48 0.79", "Zn -1.20 3.26 2.03", "Zn 1.84 -3.51 -0.83", "Se 2.00 -1.02 3.44", "Se -2.06 -1.01 -3.45", "Zn 3.28 -0.16 -2.53", "Zn -3.32 -0.15 2.51", "Se -0.55 -4.22 -1.15"]}, "in_the_perfect_crystal": {"nearest_atoms": "4 Se at 2.59–2.60 Å", "ang_off_its_site": 0.02, "host_atoms_that_moved_over_0.3_bonds": 0, "Lowdin_charge_e": 0.58, "moment_added_to_the_cell_muB": 0.0, "charge_correction_eV": 0.08, "atoms": ["Ag 0.00 0.00 0.00", "Se -2.44 -0.87 -0.01", "Se 0.01 2.59 -0.01", "Se 1.24 -0.87 2.10", "Se 1.23 -0.87 -2.11", "Zn 0.04 -0.03 4.00", "Zn -3.48 -0.03 1.98", "Zn -1.14 3.29 1.98", "Zn -3.48 -0.03 -2.00", "Zn 0.04 -0.03 -4.01", "Zn -1.14 3.29 -2.00", "Zn 2.31 3.29 -0.01", "Zn -2.33 -3.27 -0.01", "Zn 3.48 -0.03 2.02", "Zn 1.19 -3.27 2.02", "Zn 3.48 -0.03 -2.04", "Zn 1.19 -3.27 -2.04"]}}, "run_times": ["r²SCAN relaxation of the host alone in the dipole's cell, with a search for lower electronic states, in our DFT code (576 atoms): 45 s on one H100.", "a search of a defect's sites and shapes, with the learned potential PET-MAD, 2 runs (576 atoms): 107 to 171 s each on 16 vCPUs (Intel Xeon).", "r²SCAN relaxation of the defect in the dipole's cell, with a search for lower electronic states, in our DFT code, 10 runs (576 atoms): 56 to 300 s each on one H100.", "relaxations with a learned potential, and not DFT, 8 runs (576 atoms): 2 to 5 s each on one shared H100.", "HSE06 single point of the defect in the dipole's cell, with a search for lower electronic states, in our DFT code (576 atoms): 107 s on one H100.", "HSE06 single point of the host alone in the dipole's cell, with a search for lower electronic states, in our DFT code (576 atoms): 102 s on one H100.", "r²SCAN relaxation of carriers that the clean core traps, in the dipole's cell, with a search for lower electronic states, in our DFT code, 6 runs (576 atoms): 46 to 294 s each on one H100.", "r²SCAN relaxation of the host after the guest has left, in the dipole's cell, with a search for lower electronic states, in our DFT code (576 atoms): 59 s on one H100.", "HSE06 single point of carriers that the clean core traps, in the dipole's cell, with a search for lower electronic states, in our DFT code (576 atoms): 100 s on one H100.", "dielectric-dependent r²SCAN hybrid single point of the defect in the dipole's cell, with a search for lower electronic states, in our DFT code (576 atoms): 147 s on one H100.", "dielectric-dependent r²SCAN hybrid single point of the host alone in the dipole's cell, with a search for lower electronic states, in our DFT code (576 atoms): 134 s on one H100.", "r²SCAN relaxation of the host alone in the perfect supercell, with a search for lower electronic states, in our DFT code (576 atoms): 46 s on one H100.", "r²SCAN relaxation of the defect in the perfect supercell, with a search for lower electronic states, in our DFT code, 8 runs (576 atoms): 54 to 313 s each on one H100.", "HSE06 single point of the defect in the perfect supercell, with a search for lower electronic states, in our DFT code, 3 runs (576 atoms): 109 to 1,145 s each on one H100.", "HSE06 single point of the host alone in the perfect supercell, with a search for lower electronic states, in our DFT code (576 atoms): 96 s on one H100.", "dielectric-dependent r²SCAN hybrid single point of the defect in the perfect supercell, with a search for lower electronic states, in our DFT code (576 atoms): 144 s on one H100.", "dielectric-dependent r²SCAN hybrid single point of the host alone in the perfect supercell, with a search for lower electronic states, in our DFT code (576 atoms): 143 s on one H100."]}